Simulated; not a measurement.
{"formula": "NdCo9Si2", "space_group": "I4_1/amd", "property": "Bader charges", "method": {"name": "r²SCAN, with Bader's analysis of the density", "program": "our DFT code", "known_error": "In our tests on ten compounds of lanthanides with 4f in the core, our DFT code's charge on the lanthanide was 0.03 to 0.08 e higher than VASP's, and no other element's differed by more."}, "notes": ["Sites are numbered by element in the order of the structure's list, and are given only where an element's atoms differ by 0.05 e or more.", "A Bader charge is not an oxidation state: in a salt it's usually smaller, and in an alloy it also counts how the atoms share the space.", "Our own script averages the atoms' charges, and gives any maximum of the density on a bond between two like atoms of a non-metal or metalloid to those atoms.", "Electrons between the atoms, as in an electride, count as an atom's unless the density has a maximum there.", "The remaining notes are on the crystal's structure and ground state.", "Nd is calculated as trivalent, with its 4f electrons held in the core, so their moment and levels are left out. Its PAW file is pslibrary's, regenerated with an added f projector that was set by agreement with VASP.", "r²SCAN puts the magnetic metals Cr, Fe and Co too low in energy beside many of their compounds, so one that has been made can seem unstable, most of all where that element is among its competing phases.", "r²SCAN can give a metal moments that are too large, or that the real one lacks, and can choose the wrong order."], "structure": {"origin_choice": 2, "cell": {"a": 9.572, "c": 6.537}, "sites": [["Nd", "4a", 0, 0.75, 0.125], ["Co", "4b", 0, 0.25, 0.375], ["Co", "32i", 0.1226, 0.0416, 0.1935], ["Si", "8d", 0, 0, 0.5]], "relaxed_in": "r²SCAN", "starting_structure": "a calculated one from the Materials Project"}, "values": {"mean_charges_e": {"Nd": 1.57, "Co": -0.2, "Si": 0.13}, "charges_of_unlike_sites_e": {"Co1": 0.0, "Co2": -0.23}, "mean_basin_volumes_Å3": {"Nd": 17.4, "Co": 12.1, "Si": 11.7}}, "ground_state": {"method": "r²SCAN", "program": "our DFT code", "energy_above_hull_meV_per_atom": 99, "magnetic_order_without_4f_moments": "ferromagnetic"}, "run_times": {"this_property": ["Our DFT code, r²SCAN single point with Bader charges (24 atoms, 320 k-points, spin-polarised): 2.0 min on 16 vCPUs (AMD EPYC)."]}}